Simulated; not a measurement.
{"formula": "CsNiIrBr6", "space_group": "P312", "property": "Bader charges", "method": {"name": "r²SCAN+U+rVV10 (U = 2.4 eV on Ni), with Bader's analysis of the density", "program": "our DFT code", "known_error": "In our tests on over 100 crystals, our DFT code's and VASP's mean charges of an element differed by 0.01 e in the median, and by about 0.3 e at most, in perchlorates, where our DFT code's match a calculation with all the electrons."}, "notes": ["A Bader charge is not an oxidation state: in a salt it's usually smaller, and in an alloy it also counts how the atoms share the space.", "Our own script averages the atoms' charges, and gives any maximum of the density on a bond between two like atoms of a non-metal or metalloid to those atoms.", "The values leave out spin–orbit coupling.", "The remaining notes are on the crystal's structure and ground state.", "In our tests on five chlorides and bromides, the gap in r²SCAN with a U was up to 1.5 eV too narrow.", "With spin–orbit coupling a gap in r²SCAN+U+rVV10 is usually too narrow, so it needn't be nearer the real one than the gap without.", "r²SCAN+U+rVV10 can choose the wrong magnetic order, or give one to a crystal that really has none."], "caution": "The crystal's structure or ground state is in some doubt; see the notes after the results.", "values": {"mean_charges_e": {"Cs": 0.87, "Ni": 1.01, "Ir": 0.71, "Br": -0.43}, "mean_basin_volumes_Å3": {"Cs": 39.3, "Ni": 11.1, "Ir": 16.3, "Br": 33.4}}, "structure": {"cell": {"a": 6.481, "c": 8.209}, "sites": [["Cs", "1a", 0, 0, 0], ["Ni", "1d", "1/3", "2/3", 0.5], ["Ir", "1f", "2/3", "1/3", 0.5], ["Br", "6l", 0.3622, 0.0071, 0.3271]], "relaxed_in": "r²SCAN+U+rVV10 (U = 2.4 eV on Ni)", "starting_structure": "a calculated one from the Alexandria database"}, "ground_state": {"method": "r²SCAN+U+rVV10", "program": "our DFT code", "energy_above_hull_meV_per_atom": 63, "magnetic_order": "ferromagnetic", "kind_of_order_is_decided_in_this_method": false}, "notes_on_the_results": {"notes": ["The basins leave out 11% of the cell, where the density is under 0.001 electrons per bohr³.", "The remaining notes are on the crystal's structure and ground state.", "The magnetic order is undecided, since the lowest states are too close to rank with confidence."]}, "run_times": {"this_property": ["Our DFT code, r²SCAN+U+rVV10 single point with Bader charges (9 atoms, 150 k-points, spin-polarised): 88 s on 4 vCPUs (Intel Xeon)."]}}